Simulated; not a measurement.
{"formula": "Y8Sn3GeTe4", "space_group": "R-3m", "property": "Bader charges", "method": {"name": "r²SCAN+rVV10, with Bader's analysis of the density", "program": "our DFT code", "known_error": "In our tests on over 100 crystals, our DFT code's and VASP's mean charges of an element differed by 0.01 e in the median, and by about 0.3 e at most, in perchlorates, where our DFT code's match a calculation with all the electrons."}, "notes": ["A Bader charge is not an oxidation state: in a salt it's usually smaller, and in an alloy it also counts how the atoms share the space.", "Our own script averages the atoms' charges, and gives any maximum of the density on a bond between two like atoms of a non-metal or metalloid to those atoms.", "Electrons between the atoms, as in an electride, count as an atom's unless the density has a maximum there.", "The values leave out spin–orbit coupling."], "caution": "The crystal's structure or ground state is in some doubt; see the notes after the results.", "structure": {"cell": {"a": 8.687, "c": 21.457}, "sites": [["Y", "6c", 0, 0, 0.2455], ["Y", "18h", 0.1621, 0.8379, 0.5763], ["Sn", "9d", 0.5, 0, 0.5], ["Ge", "3b", 0, 0, 0.5], ["Te", "3a", 0, 0, 0], ["Te", "9e", 0.5, 0, 0]], "relaxed_in": "r²SCAN+rVV10", "starting_structure": "a calculated one from the Alexandria database"}, "values": {"mean_charges_e": {"Y": 1.7, "Sn": -1.94, "Ge": -2.1, "Te": -1.42}, "mean_basin_volumes_Å3": {"Y": 17.1, "Sn": 41.7, "Ge": 37.4, "Te": 42.0}}, "ground_state": {"method": "r²SCAN+rVV10", "program": "our DFT code", "energy_above_hull_meV_per_atom": 16, "magnetic_order": "none"}, "notes_on_the_results": {"notes": ["The remaining notes are on the crystal's structure and ground state.", "The ground state's bands, in r²SCAN+rVV10, touch or overlap only slightly, and that functional can close a real gap."]}, "run_times": {"this_property": ["Our DFT code, r²SCAN+rVV10 single point with Bader charges (16 atoms, 8×8×8 k-mesh): 22 s on 16 vCPUs (AMD EPYC)."]}}